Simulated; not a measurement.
{"formula": "Pt", "space_group": "Fm-3m", "property": "relaxed structure and ground state", "method": {"name": "MS2", "program": "VASP 6.6.1", "in_general": "The crystal is relaxed with density functional theory in VASP, a plane-wave PAW code, using MS2, a meta-GGA functional, with spin. DFT starts from a learned potential's guess (PET-MAD or PET-OMat) where that lies near the starting structure, and from the starting structure too where the guess goes far. A few collinear magnetic orders are tried wherever a moment survives, and the relaxation keeps the starting symmetry unless such an order lowers it. All this is at 0 K, for perfectly ordered crystals, without zero-point energy, spin–orbit coupling, a Hubbard U or long-range dispersion forces. VASP gives the energies, forces and stresses, and our own optimiser moves the atoms and the cell, with the stress corrected for the finite cutoff. In our tests, runs on one structure settled in states up to 0.17 eV per atom apart, and volumes were up to 8% too small."}, "structure": {"cell": {"a": 3.907}, "sites": [["Pt", "4a", 0, 0, 0]], "relaxed_in": "MS2", "starting_structure": "a measured one from the Crystallography Open Database", "before_relaxation": {"space_group": "Fm-3m", "cell": {"a": 3.922}, "sites": [["Pt", "4a", 0, 0, 0]]}}, "values": {"volume_Å3_per_atom": 14.91, "density_g_per_cm3": 21.72, "formation_energy_eV_per_atom": 0.0, "band_gap_eV": 0.0, "magnetic_order": "none"}, "measured": ["Measured at an unlisted temperature: a = 3.922 Å (Ochi et al., Inorganic Chemistry, 2013; COD 4334349). The relaxed volume is 1.1% smaller."], "notes_on_the_results": {"notes": ["Relaxed Pt: space group Fm-3m, 1 atom in the primitive cell, 14.91 Å³ per atom, 21.72 g/cm³", "Neighbours: Pt has 12 Pt at 2.76 Å [cuboctahedron].", "Formation energy: 0.000 eV per atom, from fcc Pt (space group Fm-3m).", "Magnetism: no moments. No lower state came from starting with parallel or opposed spins. The first, coarse run had moments, which died in the relaxation.", "Band gap (MS2): none, so it is a metal. The density of states at the Fermi level, averaged over about 0.1 eV, is 1.85 per eV per atom."]}, "run_times": {"this_calculation": ["VASP, MS2 single point, 5 runs (light settings): from 15 s (1 atom, 14×14×14 k-mesh) to 81 s (2 atoms, 1,372 k-points, spin-polarised) on 4 vCPUs (AMD EPYC), summing to 3.2 min.", "The learned potential PET-OMat, finite-difference Hessian to precondition DFT's relaxation, 3 runs (1 atom): 9 to 10 s each on 4 vCPUs (AMD EPYC), summing to 28 s.", "VASP, MS2 relaxation, 3 runs (1 atom, 3 steps): from 60 s (19×19×19 k-mesh) to 78 s (14×14×14 k-mesh, spin-polarised) on 4 vCPUs (AMD EPYC), summing to 3.5 min.", "VASP, MS2 single point with band energies (1 atom, 14×14×14 k-mesh, bands at 232 k-points): 40 s on 4 vCPUs (AMD EPYC).", "Together these used 32 vCPU-minutes."]}}